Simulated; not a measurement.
{"fragment": "HCO", "formula": "CHO", "covered_by": "O*, 8 in the cell, or 7.9 a nm²", "face": "Rh(111)", "about": "Part of a network of reactions for the thermal atomic layer deposition of Rh on itself. The slab was cut from the crystal at rev-vdW-DF2's lattice (a = 3.811 Å), and is 6.6 Å thick, with its lowest 50% of atoms held. In rev-vdW-DF2's tests of this slab with Cl, CO and an adatom, a finer k-mesh than the energies' moved an energy of adsorption by up to 0.01 eV (0.6%), a wider cell (where the site was the same) by 0.04 eV (2.1%), and more held layers by 0.06 eV (3.0%), where the percentages are of those energies' mean size. The clean slab has no moment in rev-vdW-DF2, but r²SCAN+rVV10 has a magnetic state that is 3 meV an atom lower, which isn't used.", "method": "Plane-wave PAW DFT in our DFT code. rev-vdW-DF2 made the structures and vibrations, from starts that learned potentials proposed, and r²SCAN+rVV10, optB88-vdW and RPBE are single points on those structures. optB88-vdW is close kin to rev-vdW-DF2, so their agreement shows little. RPBE has no dispersion, so it binds large fragments too weakly, to the slab and to each other. A star marks what is adsorbed. Energies are electronic, with no zero-point energy unless they say so. PET-MAD ran with D3 dispersion. The slab is Rh64, with its lowest 32 atoms held, in a cell of 1.01 nm² by 22.5 Å, with a dipole correction. Its k-mesh is 2×2 shifted for structures and 3×3 shifted for energies, which are extrapolated from a Gaussian smearing of 0.2 eV. Each energy had a search for lower electronic states. rev-vdW-DF2's also tested for a magnet, and the other methods have spin only where it found one. In a bond or a structure the slab's atoms are marked (s) and the layer's (l), and z is from the slab's highest atom under the layer alone. Atoms count as bonded within 1.22 times the sum of their covalent radii plus 0.1 Å, and hollows of different stacking aren't told apart. Wavenumbers are with the slab held still, so by the reduced mass the stretch of a bond to one of its atoms is too low, by up to about half where that atom is much the lighter. The layer is held still too, so the stretch of a heavy atom's bond to one of its light atoms can be several times too low. The layer's copies are spectators, and whatever the equation names is added to them. Every structure has that same count, which stay whole on the slab but are arranged anew, and its energy is taken against the layer alone, as its own search arranged it, which needn't be the lowest way. What is added can squeeze the spectators into the rest of a small cell, which can cost more than on a wide face at this coverage. Only a metal atom that is added, bare or in a complex, may bond to spectators, and not if one of its ligands is their like. Any other bond to one counts as another species, and so as another step. Whether such a layer would form, or last at a process's temperature, isn't tested here.", "the_layer_alone_in_rev-vdW-DF2": {"copies_by_their_bonds": {"O to 3 Rh": 8}}, "known_errors": ["Against 9 binding energies of H, O and small molecules on Ru, Rh and Ir, derived from measurements, the mean absolute error was 0.33 eV (29% of the mean size) in rev-vdW-DF2, 0.49 (43%) in r²SCAN+rVV10, 0.33 (29%) in optB88-vdW and 0.29 (25%) in RPBE. In rev-vdW-DF2, all of them were too strong. RPBE's error is mostly that of NH₃ and two alkanes, which it binds too weakly or not at all. In rev-vdW-DF2, 7 differences between them of over 0.2 eV (0.61 on average) were 25% off, and 100% had the right sign. So rev-vdW-DF2 missed our pass mark (0.2 eV and 25%, with differences under 50% off and 85% right in sign). Trends between faces are barely tested. No measured case had a halogen, a precursor or a large ligand, or was on Mo or a compound.", "That check is of clean faces. Among spectators only two values were checked, water's binding among O on Ru and CO's barrier to burning among O on Rh (with 0.44 of a layer, against the measured 0.5), and the mean absolute error was 0.18 eV (20% of the mean size) in rev-vdW-DF2, 0.33 (37%) in r²SCAN+rVV10, 0.18 (21%) in optB88-vdW and 0.27 (30%) in RPBE. These are too few for a pass.", "A lower arrangement may exist. A fragment that is no step's reactant has seldom had such a start.", "Of 161 random states and tops on covered faces, a search twice as long from another seed found one lower by over 0.1 eV for 29 (18%), by 1.12 eV at most, and only a higher one for 25. It found one for 1 of the 2 that had none.", "In 14 random cases with no spin in the narrower cells, VASP's r²SCAN+rVV10 gave the saddles' heights over their two ends within 0.008 eV of this program's on average (1.0% of their mean size), and 0.04 eV at worst."], "search": "The learned potential PET-MAD relaxed 56 starts, and then 48 changes to the lowest. Some were set aside, as it broke up (5 starts); it bonded to a spectator (1 start). Another learned potential relaxed the lowest again. DFT relaxed 6 of the proposed structures. The given state is from one that was taken from the path of a step.", "reaction": "CH4(g) + H2O(g) → HCO* + 2.5 H2(g)", "its_energy_eV": {"covered": {"rev-vdW-DF2": 2.16, "r²SCAN+rVV10": 2.25, "optB88-vdW": 2.09, "RPBE": 2.85, "range": "0.76 eV, 33% of their mean size (0.16 eV without RPBE)", "signs": "agree"}, "clean": {"rev-vdW-DF2": 1.21, "r²SCAN+rVV10": 1.28, "optB88-vdW": 1.18, "RPBE": 1.91}}, "rise_from_the_clean_face_eV": {"rev-vdW-DF2": 0.95, "r²SCAN+rVV10": 0.97, "optB88-vdW": 0.91, "RPBE": 0.94, "range": "0.06 eV, 6% of their mean size (0.06 eV without RPBE)", "signs": "agree"}, "in_rev-vdW-DF2": {"bonded": "C to 1 Rh; O to 1 Rh", "bonded_on_the_clean_face": "C to 2 Rh; O to 1 Rh", "bonds_to_the_slab_Å": {"C1–Rh(s)": [1.94], "O3–Rh(s)": [2.17]}, "own_bonds_Å": {"C1–H2": 1.11, "C1–O3": 1.24}, "bader_charge_e": -0.13, "bader_charges_e": {"C1": 0.76, "H2": 0.13, "O3": -1.01}, "work_function_eV": {"the_layer_alone": 6.42, "with_it": 6.08}, "wavenumbers_cm-1": "123 187 221 343 552 773 1160 1467 2876", "to_the_nearest_spectators_Å": ["C1–O(l) 3.15", "C1–O(l) 3.22", "O3–O(l) 3.37"], "structure_Å": "C1 0.00 0.00 1.80; H2 0.69 0.00 2.68; O3 -1.23 0.02 1.99; Rh(s) 0.70 -0.02 0.00; Rh(s) -1.90 0.00 -0.07; O(l) 0.66 3.03 1.25; O(l) 0.75 -3.07 1.19; O(l) -1.93 -3.16 1.17"}, "doubts": ["Some of these results are doubtful; see the notes after them."], "notes_on_the_results": {"doubts": ["In rev-vdW-DF2 1 of 3 starts of HCO* on the clean face didn't stay as they were. The lowest of those became CO* + H*, 1.05 eV below the given state, which may be short-lived."]}, "run_times": ["a search for a fragment's layers with the learned potential PET-MAD (84 atoms): 712 s on 16 vCPUs (AMD EPYC).", "anneals by molecular dynamics, and relaxations with a learned potential, and not DFT (72 atoms): 113 s on one shared H100.", "relaxations with a learned potential, and not DFT, 2 runs (72 to 75 atoms): 1 to 2 s each on one shared H100.", "rev-vdW-DF2 relaxation of a slab in our DFT code, 11 runs (72 to 75 atoms): 29 to 191 s each on 16 vCPUs (AMD EPYC, Intel Xeon).", "rev-vdW-DF2 single point on a slab in our DFT code, with a search for lower electronic states, 3 runs (72 to 75 atoms): 22 to 403 s each on 16 vCPUs (AMD EPYC, Intel Xeon).", "a search for a fragment's poses with the learned potential PET-MAD (67 atoms): 134 s on 16 vCPUs (AMD EPYC).", "a search for a fragment's poses among spectators with the learned potential PET-MAD (75 atoms): 212 s on 16 vCPUs (Intel Xeon).", "r²SCAN+rVV10 single point on a slab in our DFT code, with a search for lower electronic states, 2 runs (72 to 75 atoms): 107 to 298 s each on 16 vCPUs (AMD EPYC, Intel Xeon).", "optB88-vdW single point on a slab in our DFT code, with a search for lower electronic states, 2 runs (72 to 75 atoms): 33 to 49 s each on 16 vCPUs (AMD EPYC).", "RPBE single point on a slab in our DFT code, with a search for lower electronic states, 2 runs (72 to 75 atoms): 30 to 39 s each on 16 vCPUs (AMD EPYC).", "rev-vdW-DF2 force constants of an adsorbate by finite differences in our DFT code (75 atoms): 340 s on 16 vCPUs (AMD EPYC)."]}